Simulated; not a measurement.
{"formula": "TiIrSn", "space_group": "Pnma", "property": "electric field gradients and quadrupole couplings", "method": {"name": "r²SCAN", "program": "dft", "known_error": "These runs use's own PAW data, which differ from the ground state's."}, "notes": ["The gradients are for atoms at rest. Vzz is the tensor's principal value of largest size. A coupling is the size of eQVzz/h, for the isotope's tabulated quadrupole moment Q (Stone, IAEA, INDC(NDS)-0833, 2021).", "Spin–orbit coupling is left out, which can move the gradients at and beside Ir and Sn. In our tests it moved some heavy elements' by next to nothing, and Bi's in Bi₂Se₃ by over half.", "The remaining notes are on the crystal's structure and ground state.", "The crystal lies 261 meV per atom above another structure of this formula, one built by analogy with a form of TiRhSn, in space group Cm."], "caution": "Some of these results are doubtful; see the notes after them.", "values": {"sites": {"Ti": {"Vzz_1e21_V_per_m2": 1.73, "asymmetry": 0.54, "isotope": "49Ti", "quadrupole_coupling_size_MHz": 10.3, "highest_NQR_line_MHz": 2.15}, "Ir": {"Vzz_1e21_V_per_m2": 10.1, "asymmetry": 0.93, "Vzz_axis": "towards a neighbouring Sn", "isotope": "191Ir", "quadrupole_coupling_size_MHz": 199, "highest_NQR_line_MHz": 113}, "Sn": {"Vzz_1e21_V_per_m2": 6.0, "asymmetry": 0.5}}}, "structure": {"cell": {"a": 6.614, "b": 4.13, "c": 7.867}, "sites": [["Ti", "4c", 0.0329, 0.25, 0.2417], ["Ir", "4c", 0.1182, 0.25, 0.5843], ["Sn", "4c", 0.2134, 0.25, 0.913]], "relaxed_in": "r²SCAN", "starting_structure": "a guess, made by putting other elements into a known structure and scaling its cell"}, "ground_state": {"method": "r²SCAN", "program": "dft", "energy_above_hull_meV_per_atom": 261, "magnetic_order": "none"}, "notes_on_the_results": {"notes": ["By Löwdin's projections in the DFT code, Ir's d orbitals hold 8.13 electrons, and dxy + dx²−y² − (dxz + dyz)/2 − dz² is −0.04, with z along the axis of Vzz. These counts move charge from anions to cations, so they compare only between sites with like neighbours, and to about 0.03 electron. A positive imbalance makes Vzz more positive, but uneven p orbitals, which aren't counted, often outweigh it.", "The gradient at Ir is less sure than the known error says.", "At Ti and Sn, a coarser mesh of k-points may change the gradient by up to a quarter, or by 0.04 × 10²¹ V/m² where it is small.", "Where the asymmetry is near 1, Vzz's sign and axis say little.", "The remaining notes are on the crystal's structure and ground state.", "The crystal's relaxation moved far from the starting structure.", "Started from a learned potential's guess instead, DFT relaxes the crystal into another form, with space group P6_3/mmc and 16.93 Å³ per atom, which is 74 meV per atom lower."]}, "run_times": {"this_property": ["r²SCAN single point with electric field gradients (12 atoms, 840 k-points): 66 s on 4 vCPUs (Intel Xeon).", "r²SCAN single point with electric field gradients on a coarser k-mesh as a check (12 atoms, 420 k-points): 71 s on 4 vCPUs (Intel Xeon).", "r²SCAN single point (12 atoms, 420 k-points): 11 s on 16 vCPUs (Intel Xeon).", "Together these used 12 vCPU-minutes."]}}